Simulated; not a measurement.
{"formula": "AgAlSe2", "space_group": "R-3m", "property": "relaxed structure and formation energy", "method": {"name": "r²SCAN", "program": "dft", "known_error": "On compounds other than oxides and halides in our tests, it missed measured formation enthalpies by 0.06 eV per atom and volumes by 1.6% on average. Its competing phases and elements may have used any of our builds. Put on one zero, their energies agreed within 0.13 meV per atom in nine of ten, but about one magnetic run in fifty ended in another state."}, "notes": ["A learned potential took the relaxation's first steps, and DFT finished it. No distortion of lower symmetry was looked for, except any that an order of spins or orbitals brings, so the crystal may be unstable against one.", "The hull is built from a list of measured and predicted phases of these elements, in the same method. Most of those were relaxed by a learned potential and then loosely by DFT, which in a few left the potential's cell as it was.", "In our tests the cohesive energies of 22 transition metals missed by 0.4 eV per atom on average, and a compound carries its elements' errors in proportion.", "The formation energy is relative to fcc Ag, fcc Al and trigonal Se.", "r²SCAN puts Cu's and Ag's filled d levels too high, so such a compound's gap is typically 0.6 to 1.1 eV too narrow, and can close."], "values": {"formation_energy_eV_per_atom": -0.637, "energy_above_hull_meV_per_atom": 104, "cohesive_energy_eV_per_atom": 3.52, "band_gap_eV": 1.35, "gap_is_direct": false, "least_direct_gap_eV": 1.75, "density_g_per_cm3": 5.24, "volume_Å3_per_atom": 23.18, "magnetic_order": "none", "dimensions_of_bonding": 3, "is_polar": false, "nearest_neighbours_Å": {"Ag–Se": 2.47, "Al–Se": 2.55}, "neighbours": {"Ag": "2 Se at 2.47 Å (180° apart)", "Al": "6 Se at 2.55 Å [AlSe₆ octahedron, angles 86 to 94°]", "Se": "1 Ag at 2.47 Å and 3 Al at 2.55 Å"}, "shortest_distances_of_other_pairs_Å": {"Ag–Ag": 3.74, "Al–Al": 3.74}, "lowest_mixture_of_other_formulas": [{"formula": "AgAl5Se8", "space_group": "C2", "share_of_atoms": 0.636, "formation_energy_eV_per_atom": -0.921, "structure_is_by_analogy": true}, {"formula": "Ag9AlSe6", "space_group": "P2_13", "share_of_atoms": 0.364, "formation_energy_eV_per_atom": -0.291, "structure_is_from": "the Materials Project"}], "energy_above_that_mixture_meV_per_atom": 55}, "measured": ["Measured on AgAlSe2 (chalcopyrite, I-42d): band gap 2.55 eV.", "Measured on AgAlSe2 (I-42d): band gap 2.55 eV.", "Measured on AgAlSe2 (I-42d): band gap 2.7 eV (powder, diffuse reflectance).", "Measured on AgAlSe2 (chalcopyrite, I-42d): density 5.07 g/cm³ (X-ray).", "Measured on AlAgSe2 (I-42d): volume 23.83 Å³/atom (diffraction)."], "structure": {"cell": {"a": 3.737, "c": 22.996}, "sites": [["Ag", "3a", 0, 0, 0], ["Al", "3b", 0, 0, 0.5], ["Se", "6c", 0, 0, 0.1075]], "relaxed_in": "r²SCAN", "before_relaxation": {"source": "a calculated one from the Alexandria database", "space_group": "R-3m", "cell": {"a": 3.779, "c": 23.164}, "sites": [["Ag", "3a", 0, 0, 0], ["Al", "3b", 0, 0, 0.5], ["Se", "6c", 0, 0, 0.1078]]}}, "notes_on_the_results": {"notes": ["Through its 6 Se, Al shares edges with 6 Al. That count leaves out Ag.", "The crystal lies 104 meV per atom above another structure of this formula, a measured one (COD 1509160) in space group I-42d. That structure has a formation energy of −0.741 eV per atom and 24.6 Å³ per atom, and is listed with 8 atoms in its primitive cell. On its own mesh of k-points, that structure's gap is 1.8 eV in r²SCAN.", "No moments survive from a start with parallel spins.", "The band gap is indirect, from a point near k = (0, 0.14, 0.83) to Γ. The least direct gap lies at a point near k = (0, 0.02, 0.04). Here k is in the reciprocal axes of the conventional cell."]}, "run_times": {"relaxation_and_ground_state": ["The learned potential PET-MAD, first guess at the structure, which DFT may not use (4 atoms): 13 s on 4 vCPUs (AMD EPYC).", "r²SCAN single point, 2 runs (4 atoms): 6 s (100 k-points, spin-polarised) and 6 s (400 k-points) on 4 vCPUs (AMD EPYC).", "r²SCAN relaxation (4 atoms, 100 k-points, 5 steps): 7 s on 4 vCPUs (AMD EPYC).", "r²SCAN single point with band energies, 4 runs (4 atoms, 100 k-points): from 4 s (bands at 10 k-points) to 7 s (bands at 95 k-points) on 4 vCPUs (AMD EPYC), summing to 20 s.", "Together these used 3.5 vCPU-minutes."]}}